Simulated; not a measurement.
{"formula": "Ta5Mn", "space_group": "P4/mmm", "property": "relaxed structure and formation energy", "method": {"name": "r²SCAN", "program": "dft", "known_error": "On alloys and other crystals with few anions or none in our tests, it missed measured formation enthalpies by 0.05 eV per atom and volumes by 1.5% on average. Its competing phases and elements may have used any of our builds. Put on one zero, their energies agreed within 0.13 meV per atom in nine of ten, but about one magnetic run in fifty ended in another state."}, "notes": ["A learned potential took the relaxation's first steps, and DFT finished it. No distortion of lower symmetry was looked for, except any that an order of spins or orbitals brings, so the crystal may be unstable against one.", "The values with spin–orbit coupling rest on a further run, with no atom moved. All the others leave it out.", "The hull is built from a list of measured and predicted phases of these elements, in the same method. Most of those were relaxed by a learned potential and then loosely by DFT, which in a few left the potential's cell as it was.", "In our tests the cohesive energies of 22 transition metals missed by 0.4 eV per atom on average, and a compound carries its elements' errors in proportion.", "The states at the Fermi level are averaged over about 0.1 eV.", "A label such as Ta1 counts that element's sites, in the structure's order.", "The formation energy is relative to bcc Ta and antiferromagnetic δ-Mn (lower in r²SCAN than its usual form).", "Our list of phases has no other structure of this formula, so none was compared."], "structure": {"cell": {"a": 3.18, "c": 9.949}, "sites": [["Ta", "1a", 0, 0, 0], ["Ta", "2g", 0, 0, 0.3507], ["Ta", "2h", 0.5, 0.5, 0.1721], ["Mn", "1d", 0.5, 0.5, 0.5]], "relaxed_in": "r²SCAN", "before_relaxation": {"source": "a calculated one from the Alexandria database", "space_group": "P4/mmm", "cell": {"a": 3.198, "c": 9.98}, "sites": [["Ta", "1a", 0, 0, 0], ["Ta", "2g", 0, 0, 0.3499], ["Ta", "2h", 0.5, 0.5, 0.1723], ["Mn", "1d", 0.5, 0.5, 0.5]]}}, "values": {"formation_energy_eV_per_atom": 0.002, "energy_above_hull_meV_per_atom": 52, "cohesive_energy_eV_per_atom": 7.17, "band_gap_eV": 0.0, "states_at_fermi_level_per_eV_per_atom": 0.81, "unenhanced_sommerfeld_coefficient_mJ_per_K2_per_mol_of_atoms": 1.91, "density_g_per_cm3": 15.84, "volume_Å3_per_atom": 16.77, "magnetic_order": "none", "formation_energy_with_spin_orbit_eV_per_atom": -0.005, "band_gap_with_spin_orbit_eV": 0.0, "states_at_fermi_level_with_spin_orbit_per_eV_per_atom": 0.84, "dimensions_of_bonding": 3, "is_polar": false, "nearest_neighbours_Å": {"Ta–Mn": 2.7, "Ta–Ta": 2.83}, "neighbours": {"Ta1": "14 Ta (8 at 2.83, 4 at 3.18 and 2 at 3.49 Å)", "Ta2": "4 Mn at 2.70 Å and 10 Ta at 2.87 to 3.49 Å", "Ta3": "13 Ta at 2.83 to 3.42 Å and 1 Mn at 3.26 Å", "Mn": "10 Ta (8 at 2.70 and 2 at 3.26 Å) and 4 Mn at 3.18 Å"}, "lowest_mixture_of_other_formulas": [{"formula": "Ta", "space_group": "P-42_1m", "share_of_atoms": 0.667, "formation_energy_eV_per_atom": -0.01, "lies_below_the_elements_reference": true, "structure_is_from": "the Materials Project"}, {"formula": "TaMn", "space_group": "Pm-3m", "share_of_atoms": 0.333, "formation_energy_eV_per_atom": -0.131, "structure_is_by_analogy": true}], "energy_above_that_mixture_meV_per_atom": 52}, "notes_on_the_results": {"notes": ["The relaxed crystal is itself among the listed phases, one from Alexandria.", "No lower state came from starting with parallel or opposed spins."]}, "run_times": {"relaxation_and_ground_state": ["The learned potential PET-OMat, first guess at the structure, which DFT may not use (6 atoms): 10 s on 4 vCPUs (Intel Xeon).", "r²SCAN single point, 14 runs: from 6 s (6 atoms, 432 k-points, light settings) to 25 s (12 atoms, 242 k-points, spin-polarised, light settings) on 4 vCPUs (AMD EPYC), summing to 2.9 min.", "r²SCAN single point, 3 runs (spin-polarised, light settings): from 14 s (12 atoms, 200 k-points) to 30 s (24 atoms, 108 k-points) on 16 vCPUs (AMD EPYC), summing to 61 s.", "r²SCAN relaxation (6 atoms, 384 k-points, 5 steps): 8 s on 4 vCPUs (AMD EPYC).", "r²SCAN relaxation, 4 runs (6 atoms): from 9 s (864 k-points, 4 steps) to 14 s (384 k-points, spin-polarised, 8 steps) on 16 vCPUs (AMD EPYC), summing to 45 s.", "r²SCAN single point, 2 runs (6 atoms, spin-polarised, light settings): 22 s (400 k-points) and 25 s (392 k-points) on 4 vCPUs (AMD EPYC).", "r²SCAN single point with band energies (6 atoms, 432 k-points, bands at 207 k-points): 17 s on 4 vCPUs (AMD EPYC).", "r²SCAN single point with density of states (6 atoms, 243 k-points, 1,944-point k-mesh for the density of states): 13 s on 4 vCPUs (AMD EPYC).", "r²SCAN+SOC single point with density of states (6 atoms, 243 k-points, 1,944-point k-mesh for the density of states): 15 s on 16 vCPUs (AMD EPYC).", "Together these used 50 vCPU-minutes."]}}